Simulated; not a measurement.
{"formula": "Sc6GeSe3S2", "space_group": "C2/m", "property": "Bader charges", "method": {"name": "r²SCAN, with Bader's analysis of the density", "program": "our DFT code", "known_error": "In our tests on over 100 crystals, our DFT code's and VASP's mean charges of an element differed by 0.01 e in the median, and by about 0.3 e at most, in perchlorates, where our DFT code's match a calculation with all the electrons."}, "notes": ["A Bader charge is not an oxidation state: in a salt it's usually smaller, and in an alloy it also counts how the atoms share the space.", "Our own script averages the atoms' charges, and gives any maximum of the density on a bond between two like atoms of a non-metal or metalloid to those atoms.", "Electrons between the atoms, as in an electride, count as an atom's unless the density has a maximum there."], "structure": {"cell": {"a": 6.576, "b": 11.388, "c": 6.66, "beta": 109.2}, "sites": [["Sc", "4i", 0.2585, 0, 0.7714], ["Sc", "8j", 0.2434, 0.1671, 0.229], ["Ge", "2a", 0, 0, 0], ["Se", "2d", 0, 0.5, 0.5], ["Se", "4h", 0, 0.1668, 0.5], ["S", "4g", 0, 0.3333, 0]], "relaxed_in": "r²SCAN", "starting_structure": "a calculated one from the Alexandria database"}, "values": {"mean_charges_e": {"Sc": 1.62, "Ge": -2.03, "Se": -1.46, "S": -1.65}, "mean_basin_volumes_Å3": {"Sc": 11.2, "Ge": 29.4, "Se": 29.2, "S": 25.5}}, "ground_state": {"method": "r²SCAN", "program": "our DFT code", "energy_above_hull_meV_per_atom": 19, "magnetic_order": "none"}, "run_times": {"this_property": ["Our DFT code, r²SCAN single point with Bader charges (12 atoms, 448 k-points): 18 s on 16 vCPUs (AMD EPYC)."]}}